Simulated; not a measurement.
{"formula": "Sc3Ti5N8", "space_group": "R-3m", "property": "shifts of the vibrations at Γ with pressure", "method": {"name": "harmonic modes at Γ, from force constants by perturbation theory in r²SCAN, in cells with 2% less and more volume, with the shape and atoms relaxed", "program": "The DFT code, with our own scripts for the modes and their slopes", "known_error": "In our only test on a metal, Sb, the slope was nearly twice the measured one, while in 14 insulators without moments, half of 62 measured slopes, all under 10 cm⁻¹ per GPa, were met within 0.4."}, "notes": ["A Grüneisen parameter is −d ln ν/d ln V, and a slope is that times the frequency over the bulk modulus, both at zero pressure and 0 K.", "In our tests on 20 non-magnetic metals in r²SCAN, 1.5 times the k-points along each axis changed the highest line's Grüneisen parameter by 3% or less in 18, and by 10 and 14% in the other two.", "In our tests, two codes' Grüneisen parameters differed by up to 0.15 for lines above 170 cm⁻¹, and mostly by up to 0.4 for those from 90 to 150, and none under 90 was compared.", "The k-points can move a metal's low modes far: in our tests a denser mesh raised one by half in one metal, and made a large imaginary one real in another."], "caution": "Some of these results are doubtful; see the notes after them.", "structure": {"cell": {"a": 6.103, "c": 15.004}, "sites": [["Sc", "9d", 0.5, 0, 0.5], ["Ti", "3a", 0, 0, 0], ["Ti", "3b", 0, 0, 0.5], ["Ti", "9e", 0.5, 0, 0], ["N", "6c", 0, 0, 0.2547], ["N", "18h", 0.1638, 0.8362, 0.5862]], "relaxed_in": "r²SCAN", "starting_structure": "a calculated one from the Alexandria database"}, "values": {"highest_mode_slope_cm-1_per_GPa": 3.2, "highest_mode_gruneisen_parameter": 1.28, "least_gruneisen_parameter_of_modes_from_50_cm-1": 1.07, "modes": [{"frequency_cm-1": 177, "symmetry": "A2u", "allowed_in": "infrared", "gruneisen_parameter": 3.49, "slope_cm-1_per_GPa": 2.4, "kinetic_energy_and_motion": "Ti 90%"}, {"frequency_cm-1": 185, "symmetry": "Eu", "allowed_in": "infrared", "gruneisen_parameter": 3.26, "slope_cm-1_per_GPa": 2.3, "kinetic_energy_and_motion": "Ti 89%"}, {"frequency_cm-1": 209, "symmetry": "Eu", "allowed_in": "infrared", "gruneisen_parameter": 3.0, "slope_cm-1_per_GPa": 2.4, "kinetic_energy_and_motion": "Ti 68%, Sc 32%"}, {"frequency_cm-1": 218, "symmetry": "A1u", "allowed_in": "neither Raman nor infrared", "gruneisen_parameter": 2.72, "slope_cm-1_per_GPa": 2.3, "kinetic_energy_and_motion": "Ti 66%, Sc 34%"}, {"frequency_cm-1": 225, "symmetry": "Eu", "allowed_in": "infrared", "gruneisen_parameter": 2.54, "slope_cm-1_per_GPa": 2.2, "kinetic_energy_and_motion": "Ti 60%, Sc 39%"}, {"frequency_cm-1": 274, "symmetry": "A2u", "allowed_in": "infrared", "gruneisen_parameter": 1.67, "slope_cm-1_per_GPa": 1.7, "kinetic_energy_and_motion": "Ti 90%"}, {"frequency_cm-1": 278, "symmetry": "Eu", "allowed_in": "infrared", "gruneisen_parameter": 1.35, "slope_cm-1_per_GPa": 1.4, "kinetic_energy_and_motion": "Ti 55%, Sc 41%"}, {"frequency_cm-1": 278, "symmetry": "Eu", "allowed_in": "infrared", "gruneisen_parameter": 1.28, "slope_cm-1_per_GPa": 1.4, "kinetic_energy_and_motion": "Ti 79%, Sc 17%"}, {"frequency_cm-1": 281, "symmetry": "A1u", "allowed_in": "neither Raman nor infrared", "gruneisen_parameter": 1.07, "slope_cm-1_per_GPa": 1.1, "kinetic_energy_and_motion": "Sc 61%, Ti 34%"}, {"frequency_cm-1": 320, "symmetry": "A2u", "allowed_in": "infrared", "gruneisen_parameter": 1.92, "slope_cm-1_per_GPa": 2.3, "kinetic_energy_and_motion": "Ti 80%, Sc 17%"}, {"frequency_cm-1": 336, "symmetry": "Eu", "allowed_in": "infrared", "gruneisen_parameter": 1.8, "slope_cm-1_per_GPa": 2.3, "kinetic_energy_and_motion": "Sc 53%, Ti 45%"}, {"frequency_cm-1": 393, "symmetry": "Eu", "allowed_in": "infrared", "gruneisen_parameter": 1.35, "slope_cm-1_per_GPa": 2.0, "kinetic_energy_and_motion": "Sc 61%, Ti 39%"}, {"frequency_cm-1": 398, "symmetry": "A2u", "allowed_in": "infrared", "gruneisen_parameter": 1.35, "slope_cm-1_per_GPa": 2.0, "kinetic_energy_and_motion": "Sc 62%, Ti 38%"}, {"frequency_cm-1": 438, "symmetry": "A2u", "allowed_in": "infrared", "gruneisen_parameter": 1.22, "slope_cm-1_per_GPa": 2.0, "kinetic_energy_and_motion": "Sc 67%, Ti 31%"}, {"frequency_cm-1": 466, "symmetry": "Eg", "allowed_in": "Raman", "gruneisen_parameter": 1.89, "slope_cm-1_per_GPa": 3.3, "kinetic_energy_and_motion": "N 100%; stretches Ti–N"}, {"frequency_cm-1": 468, "symmetry": "Eu", "allowed_in": "infrared", "gruneisen_parameter": 1.88, "slope_cm-1_per_GPa": 3.4, "kinetic_energy_and_motion": "N 90%; stretches Ti–N"}, {"frequency_cm-1": 476, "symmetry": "A2u", "allowed_in": "infrared", "gruneisen_parameter": 1.83, "slope_cm-1_per_GPa": 3.3, "kinetic_energy_and_motion": "N 90%; stretches Ti–N"}, {"frequency_cm-1": 523, "symmetry": "Eu", "allowed_in": "infrared", "gruneisen_parameter": 1.86, "slope_cm-1_per_GPa": 3.7, "kinetic_energy_and_motion": "N 84%; stretches Sc–N and Ti–N"}, {"frequency_cm-1": 525, "symmetry": "Eg", "allowed_in": "Raman", "gruneisen_parameter": 1.66, "slope_cm-1_per_GPa": 3.3, "kinetic_energy_and_motion": "N 100%"}, {"frequency_cm-1": 526, "symmetry": "A1u", "allowed_in": "neither Raman nor infrared", "gruneisen_parameter": 1.79, "slope_cm-1_per_GPa": 3.6, "kinetic_energy_and_motion": "N 94%; stretches Sc–N and Ti–N"}, {"frequency_cm-1": 531, "symmetry": "A1g", "allowed_in": "Raman", "gruneisen_parameter": 1.64, "slope_cm-1_per_GPa": 3.3, "kinetic_energy_and_motion": "N 100%; stretches Sc–N and Ti–N"}, {"frequency_cm-1": 533, "symmetry": "A2u", "allowed_in": "infrared", "gruneisen_parameter": 1.81, "slope_cm-1_per_GPa": 3.7, "kinetic_energy_and_motion": "N 82%; stretches Ti–N and Sc–N"}, {"frequency_cm-1": 534, "symmetry": "Eu", "allowed_in": "infrared", "gruneisen_parameter": 1.77, "slope_cm-1_per_GPa": 3.6, "kinetic_energy_and_motion": "N 94%; stretches Sc–N and Ti–N"}, {"frequency_cm-1": 536, "symmetry": "A2g", "allowed_in": "neither Raman nor infrared", "gruneisen_parameter": 1.64, "slope_cm-1_per_GPa": 3.3, "kinetic_energy_and_motion": "N 100%"}, {"frequency_cm-1": 540, "symmetry": "Eg", "allowed_in": "Raman", "gruneisen_parameter": 1.62, "slope_cm-1_per_GPa": 3.3, "kinetic_energy_and_motion": "N 100%; stretches Sc–N and Ti–N"}, {"frequency_cm-1": 546, "symmetry": "Eu", "allowed_in": "infrared", "gruneisen_parameter": 1.44, "slope_cm-1_per_GPa": 3.0, "kinetic_energy_and_motion": "N 97%; stretches Sc–N and Ti–N"}, {"frequency_cm-1": 555, "symmetry": "A2u", "allowed_in": "infrared", "gruneisen_parameter": 1.43, "slope_cm-1_per_GPa": 3.0, "kinetic_energy_and_motion": "N 97%; stretches Sc–N and Ti–N"}, {"frequency_cm-1": 555, "symmetry": "A1g", "allowed_in": "Raman", "gruneisen_parameter": 1.51, "slope_cm-1_per_GPa": 3.2, "kinetic_energy_and_motion": "N 100%; stretches Ti–N"}, {"frequency_cm-1": 635, "symmetry": "Eg", "allowed_in": "Raman", "gruneisen_parameter": 1.32, "slope_cm-1_per_GPa": 3.2, "kinetic_energy_and_motion": "N 100%"}, {"frequency_cm-1": 647, "symmetry": "A1g", "allowed_in": "Raman", "gruneisen_parameter": 1.28, "slope_cm-1_per_GPa": 3.2, "kinetic_energy_and_motion": "N 100%; stretches Sc–N and Ti–N"}], "bulk_modulus_GPa": 263, "percent_change_of_axes_for_1_percent_of_volume": {"a": 0.34, "c": 0.33}}, "ground_state": {"method": "r²SCAN", "program": "dft", "energy_above_hull_meV_per_atom": 8, "magnetic_order": "none"}, "notes_on_the_results": {"notes": ["If it's really a metal, free electrons largely hide the infrared lines.", "A separate calculation of its harmonic spectrum, by frozen waves, found no imaginary mode at its own wavevectors."]}, "run_times": {"this_property": ["r²SCAN relaxation in a fixed cell, 5 runs (16 atoms, 8×8×8 k-mesh): from 10 s to 17 s (both of those: 3 steps) on 16 vCPUs (AMD EPYC), summing to 62 s.", "r²SCAN DFPT Γ-point phonons with their ground state, 3 runs (16 atoms, 8×8×8 k-mesh): 29 to 35 min each on 16 vCPUs, summing to 96 min.", "Together these used 26 vCPU-hours."]}}